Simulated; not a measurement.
{"formula": "Ti2CrIr", "space_group": "Fm-3m", "property": "relaxed structure and formation energy", "method": {"name": "r²SCAN", "program": "dft", "known_error": "On magnetic metals in our tests, it missed measured formation enthalpies by 0.08 eV per atom and volumes by 2% on average. Its competing phases and elements may have used any of our builds. Put on one zero, their energies agreed within 0.13 meV per atom in nine of ten, but about one magnetic run in fifty ended in another state."}, "notes": ["A learned potential took the relaxation's first steps, and DFT finished it. No distortion of lower symmetry was looked for, except any that an order of spins or orbitals brings, so the crystal may be unstable against one.", "The values with spin–orbit coupling rest on a further run, with no atom moved and the spins started along c. All the others leave it out.", "The hull is built from a list of measured and predicted phases of these elements, in the same method. Most of those were relaxed by a learned potential and then loosely by DFT, which in a few left the potential's cell as it was.", "In our tests the cohesive energies of 22 transition metals missed by 0.4 eV per atom on average, and a compound carries its elements' errors in proportion.", "The states at the Fermi level are averaged over about 0.1 eV.", "The formation energy is relative to ω-Ti (lower in r²SCAN than its usual form), antiferromagnetic bcc Cr and fcc Ir.", "Our list of phases has no other structure of this formula, so none was compared.", "The relaxed crystal is itself among the listed phases, one from the Materials Project.", "r²SCAN puts the magnetic metals Cr, Fe and Co too low in energy beside many of their compounds, so one that has been made can seem unstable, most of all where that element is among its competing phases. In our tests, the formation energies of CoSb, Co₂P, Zr₂Co, HfCo₂, FeGe, FeSi and Cr₃Si lay about 0.1 to 0.2 eV per atom above measured ones, but those of Pt's alloys with Cr or Fe (CrPt₃, FePt, FePt₃ and Fe₃Pt) lay about as far below.", "r²SCAN can give a metal moments that are too large, or that the real one lacks, and can choose the wrong order."], "values": {"formation_energy_eV_per_atom": -0.579, "energy_above_hull_meV_per_atom": 7, "cohesive_energy_eV_per_atom": 5.57, "band_gap_eV": 0.0, "states_at_fermi_level_per_eV_per_atom": 0.66, "unenhanced_sommerfeld_coefficient_mJ_per_K2_per_mol_of_atoms": 1.55, "density_g_per_cm3": 9.79, "volume_Å3_per_atom": 14.42, "magnetic_order": "ferromagnetic", "kind_of_order_is_decided_in_this_method": true, "net_moment_μB_per_formula_unit": 0.84, "formation_energy_with_spin_orbit_eV_per_atom": -0.581, "band_gap_with_spin_orbit_eV": 0.0, "states_at_fermi_level_with_spin_orbit_per_eV_per_atom": 0.66, "dimensions_of_bonding": 3, "is_polar": false, "nearest_neighbours_Å": {"Ti–Cr": 2.66, "Ti–Ir": 2.66}, "neighbours": {"Ti": "4 Ir at 2.66 Å, 4 Cr at 2.66 Å and 6 Ti at 3.07 Å", "Cr": "8 Ti at 2.66 Å and 6 Ir at 3.07 Å", "Ir": "8 Ti at 2.66 Å and 6 Cr at 3.07 Å"}, "lowest_mixture_of_other_formulas": [{"formula": "Ti2Ir", "space_group": "I4/mmm", "share_of_atoms": 0.75, "formation_energy_eV_per_atom": -0.781, "structure_is_by_analogy": true}, {"formula": "Cr", "share_of_atoms": 0.25}], "energy_above_that_mixture_meV_per_atom": 7}, "structure": {"cell": {"a": 6.133}, "sites": [["Ti", "8c", 0.25, 0.25, 0.25], ["Cr", "4a", 0, 0, 0], ["Ir", "4b", 0.5, 0.5, 0.5]], "relaxed_in": "r²SCAN", "before_relaxation": {"source": "a calculated one from the Open Quantum Materials Database", "space_group": "Fm-3m", "cell": {"a": 6.121}, "sites": [["Ti", "8c", 0.25, 0.25, 0.25], ["Cr", "4a", 0, 0, 0], ["Ir", "4b", 0.5, 0.5, 0.5]]}}, "run_times": {"relaxation_and_ground_state": ["The learned potential PET-OMat, first guess at the structure, which DFT may not use (4 atoms): 6 s on 4 vCPUs (AMD EPYC).", "r²SCAN single point, 3 runs (4 atoms, spin-polarised): from 6 s (6×6×6 k-mesh) to 7 s (8×8×8 k-mesh, light settings) on 4 vCPUs (AMD EPYC), summing to 20 s.", "r²SCAN relaxation (4 atoms, 9×9×9 k-mesh, spin-polarised, 5 steps): 11 s on 4 vCPUs (AMD EPYC).", "r²SCAN relaxation, 2 runs (spin-polarised): 10 s (4 atoms, 15×15×15 k-mesh, 4 steps) and 12 s (8 atoms, 360 k-points, 5 steps) on 16 vCPUs (AMD EPYC).", "r²SCAN single point, 9 runs: from 5 s (4 atoms, 8×8×8 k-mesh, light settings) to 25 s (8 atoms, 768 k-points, spin-polarised) on 4 vCPUs (AMD EPYC), summing to 2.1 min.", "r²SCAN single point with band energies (4 atoms, 15×15×15 k-mesh, bands at 132 k-points, spin-polarised): 16 s on 4 vCPUs (AMD EPYC).", "r²SCAN single point with density of states (4 atoms, 13×13×13 k-mesh, spin-polarised): 11 s on 4 vCPUs (AMD EPYC).", "r²SCAN+SOC single point with density of states (4 atoms, 13×13×13 k-mesh): 29 s on 16 vCPUs (AMD EPYC).", "Together these used 26 vCPU-minutes."]}}